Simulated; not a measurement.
{"formula": "SrTe", "space_group": "Fm-3m", "property": "relaxed structure and ground state", "method": {"name": "optB88-vdW", "program": "VASP 6.6.1", "in_general": "The crystal is relaxed with density functional theory in VASP, a plane-wave PAW code, using optB88-vdW, a nonlocal van der Waals functional, with spin. DFT starts from a learned potential's guess (PET-MAD or PET-OMat) where that lies near the starting structure, and from the starting structure too where the guess goes far. A few collinear magnetic orders are tried wherever a moment survives, and the relaxation keeps the starting symmetry unless such an order lowers it. All this is at 0 K, for perfectly ordered crystals, without zero-point energy, spin–orbit coupling or a Hubbard U. VASP gives the energies, forces and stresses, and our own optimiser moves the atoms and the cell, with the stress corrected for the finite cutoff.", "caveats": ["Spin–orbit coupling, which is left out, may narrow this gap. In our tests on 257 tellurides, pooled over methods from PBE and r²SCAN to hybrids and G₀W₀, it took 0.2 eV off the gap in the median, and up to 0.6."]}, "structure": {"cell": {"a": 6.678}, "sites": [["Sr", "4a", 0, 0, 0], ["Te", "4b", 0.5, 0.5, 0.5]], "relaxed_in": "optB88-vdW", "starting_structure": "a calculated one from the Materials Project", "before_relaxation": {"space_group": "Fm-3m", "cell": {"a": 6.712}, "sites": [["Sr", "4a", 0, 0, 0], ["Te", "4b", 0.5, 0.5, 0.5]]}}, "values": {"volume_Å3_per_atom": 37.23, "density_g_per_cm3": 4.8, "formation_energy_eV_per_atom": -1.86, "band_gap_eV": 1.77, "least_direct_gap_eV": 2.49, "magnetic_order": "none"}, "notes_on_the_results": {"notes": ["Relaxed SrTe: space group Fm-3m, 2 atoms in the primitive cell, 37.23 Å³ per atom, 4.80 g/cm³", "Neighbours: Sr has 6 Te at 3.34 Å [SrTe₆ octahedron]. Te has 6 Sr at 3.34 Å.", "Formation energy: −1.860 eV per atom, from fcc Sr (space group Fm-3m) and trigonal Te (space group P3_121).", "Magnetism: no moments survive from a start with parallel spins.", "Band gap (optB88-vdW): 1.77 eV, indirect, from Γ to X. The least direct gap is 2.49 eV, at X. Spin–orbit coupling, which is left out, may narrow this gap. In our tests on 257 tellurides, pooled over methods from PBE and r²SCAN to hybrids and G₀W₀, it took 0.2 eV off the gap in the median, and up to 0.6."]}, "run_times": {"this_calculation": ["VASP, optB88-vdW single point (2 atoms, 4×4×4 k-mesh, spin-polarised, light settings): 11 s on 16 vCPUs (Intel Xeon).", "The learned potential PET-OMat, finite-difference Hessian to precondition DFT's relaxation, 2 runs (2 atoms): 8 to 11 s each on 4 vCPUs (AMD EPYC).", "VASP, optB88-vdW relaxation, 2 runs (2 atoms, 3 steps): 31 s (4×4×4 k-mesh) and 43 s (7×7×7 k-mesh) on 16 vCPUs.", "VASP, optB88-vdW single point with band energies (2 atoms, 5×5×5 k-mesh, bands at 66 k-points): 22 s on 16 vCPUs (Intel Xeon).", "Together these used 30 vCPU-minutes."]}}